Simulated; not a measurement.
{"material": "amorphous La₇₂Al₂₈ oxide", "nominal_atomic_percent": {"Al": 11.2, "La": 28.8, "O": 60.0}, "how_its_cells_were_made": "The learned potential PET-MAD-S 1.6 cooled 6 melts of about 100 atoms (starting temperature 3600 to 4100 K) at 79 to 91 K/ps, with its pressure corrected to DFT's, to 45% of their starting temperature, and then to 300 K in a few ps. VASP, in r²SCAN+rVV10 without spin, then relaxed each glass's atoms and volume at 0 K. Springs kept the hot anions from pairing. So fast a quench leaves more disorder than a real glass has, and the composition may really crystallise or unmix.", "cell": "Number 4 of 6. One cell's values scatter about the glass's.", "atoms_in_the_cell": {"Al": 12, "La": 28, "O": 60}, "structure": {"method": "A learned potential's quench, last relaxed in r²SCAN+rVV10 by our DFT code.", "cubic_cell_side_angstrom": 11.553, "positions_angstrom": {"Al": [[10.33, 4.91, 7.78], [1.24, 3.95, 6.62], [4.08, 4.72, 5.29], [1.81, 8.84, 7.87], [1.02, 11.03, 9.75], [9.63, 10.51, 10.38], [2.95, 1.54, 3.33], [10.77, 10.36, 7.31], [7.91, 8.54, 4.95], [7.8, 3.4, 7.76], [3.61, 3.6, 0.78], [10.26, 2.03, 6.37]], "La": [[6.45, 8.72, 10.94], [6.99, 5.52, 4.61], [9.63, 3.09, 2.6], [10.8, 7.49, 5.69], [7.0, 5.26, 11.5], [6.94, 6.63, 8.09], [10.3, 7.46, 9.58], [3.96, 11.08, 0.48], [4.4, 10.21, 8.22], [1.73, 0.45, 6.13], [9.62, 2.63, 10.19], [5.12, 1.96, 6.58], [1.5, 9.56, 3.68], [3.37, 5.78, 9.08], [7.72, 10.9, 7.71], [0.49, 0.63, 1.22], [5.59, 10.77, 3.82], [7.88, 0.11, 1.14], [0.43, 5.08, 0.07], [3.93, 7.75, 5.64], [1.57, 5.38, 3.45], [2.74, 2.36, 9.45], [6.2, 1.94, 10.13], [5.86, 2.76, 2.56], [9.66, 11.16, 4.31], [9.29, 7.98, 1.92], [4.49, 7.19, 1.93], [1.6, 8.35, 0.03]], "O": [[4.96, 4.68, 1.16], [1.28, 6.75, 9.97], [7.81, 9.71, 3.63], [3.96, 8.99, 3.57], [3.4, 0.79, 7.79], [7.13, 0.99, 3.22], [4.38, 2.15, 0.06], [9.75, 0.37, 6.81], [3.21, 7.78, 7.93], [7.2, 1.76, 7.78], [7.71, 3.92, 9.44], [9.83, 2.12, 4.69], [4.11, 5.96, 4.01], [11.0, 2.78, 0.37], [1.43, 7.37, 4.72], [1.4, 0.68, 3.46], [2.44, 4.08, 5.35], [2.57, 9.77, 6.5], [2.18, 6.59, 1.55], [0.09, 8.63, 7.63], [8.82, 7.13, 4.31], [1.86, 0.62, 10.75], [9.66, 9.83, 8.76], [7.29, 4.6, 6.66], [2.87, 3.07, 2.36], [5.54, 6.26, 9.97], [11.16, 4.84, 2.44], [4.8, 3.08, 8.74], [2.11, 9.7, 9.43], [9.94, 0.58, 2.12], [8.7, 0.44, 10.22], [0.42, 2.39, 6.57], [4.05, 8.6, 0.07], [5.49, 11.23, 10.05], [8.12, 6.98, 10.16], [10.8, 9.17, 3.16], [1.99, 4.1, 8.16], [2.54, 4.19, 11.1], [7.71, 2.56, 0.48], [11.31, 10.54, 10.89], [6.42, 7.8, 5.52], [3.62, 1.27, 4.92], [4.53, 5.65, 6.7], [6.43, 8.95, 8.51], [6.84, 7.19, 1.28], [9.44, 6.42, 7.57], [6.02, 10.37, 1.34], [4.23, 0.68, 2.48], [8.73, 9.59, 0.05], [1.86, 10.24, 1.45], [9.58, 3.26, 7.51], [11.5, 5.15, 6.47], [5.78, 11.12, 6.37], [10.82, 7.23, 0.35], [5.33, 3.61, 4.74], [10.63, 4.8, 9.53], [7.66, 4.33, 2.8], [8.97, 9.34, 6.12], [11.52, 10.36, 5.6], [0.4, 11.43, 8.2]]}}, "density": {"method": "The volume that VASP's r²SCAN+rVV10 gave after the learned potential's quench.", "known_error": "It was 4% from the measured density (root mean square) in 45 oxide glasses and dense films.", "g_per_cm3": 5.57}, "thermal_conductivity": {"method": "Calculated by the harmonic theory of Allen and Feldman, in r²SCAN+rVV10 without spin, by our plane-wave PAW DFT code. That relaxed the cell's atoms again at its volume, to 0.003 eV/Å, and found its force constants by perturbation theory, at 500 eV and Γ. They were interpolated to 4×4×4 wavevectors, with the long-ranged forces of the Born charges. A mode's diffusivity sums its couplings to the others by the heat flux, and we gave that sum's delta function a Gaussian's standard deviation of 0.93 meV, which is four spacings of the lower half of the modes. The modes have Bose–Einstein statistics, and the structure is frozen at every temperature. Anharmonicity, the long free paths of sound waves, any electrons' heat and a film's interfaces are left out.", "known_error": "It usually reads low, and it failed its check on films. For about 55 bulk oxide glasses at room temperature, it gave a median 0.8 of the measured value, and 0.65 to 1.1 for eight in ten. About a quarter of those were measured as diffusivities, which we multiplied by our own heat capacities. For 19 oxide and nitride films the median was 0.8 too, but that range was 0.5 to 1.6, and it predicted the changes between one laboratory's films no better than assuming none. In–Zn and In–Ga–Zn oxides read 0.45 to 0.75, and no oxide of Hf or Zr could be checked. Other temperatures are nearly unchecked, and the cold values can be much lower still, as Si₃N₄'s was at 100 K.", "at_300_k_w_per_m_k": 0.749, "along_x_y_and_z_at_300_k_w_per_m_k": [0.795, 0.718, 0.735], "by_temperature_w_per_m_k": {"100 K": 0.412, "150 K": 0.553, "200 K": 0.647, "250 K": 0.708, "300 K": 0.749, "400 K": 0.798, "500 K": 0.824, "600 K": 0.839}}, "dielectric_response": {"method": "Perturbation theory in r²SCAN+rVV10 by our DFT code, on a shifted 2×2×2 mesh, with the ions' part from the harmonic modes at Γ. One soft mode can dominate that part in a cell.", "known_error": "These weren't themselves checked against measurements. In 356 oxide cells both constants were a median 2% above those of a method in VASP, whose static constant erred by about 25% against measured oxides. That one was 1.6 to 1.8 times too high for five of nine films with much La or Zr, and only 0.4 to 0.6 of the four highest measured constants, those of Nb₂O₅, SrTa₂O₆, LaLuO₃ and a bismuth borate.", "electronic_dielectric_constant": 3.89, "static_dielectric_constant": 22.2, "mean_born_charges_e": {"Al": 2.69, "La": 4.0, "O": -2.41}}, "run_times": ["r²SCAN+rVV10 relaxation, perturbation theory with a field and Allen–Feldman sums in our DFT code (100 atoms): 654 s on 16 vCPUs (AMD EPYC)."]}